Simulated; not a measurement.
{"material": "amorphous Si₇₀Y₂₄Al₆ oxynitride with 50% N", "nominal_atomic_percent": {"Al": 2.42, "N": 29.84, "O": 29.84, "Si": 28.23, "Y": 9.68}, "how_its_cells_were_made": "The learned potential PET-MAD-S 1.6 cooled 6 melts of about 102 atoms (starting temperature 3800 to 4100 K) at 83 to 90 K/ps, with its pressure corrected to DFT's, to 45% of their starting temperature, and then to 300 K in a few ps. VASP, in r²SCAN+rVV10 without spin, then relaxed each glass's atoms and volume at 0 K. Springs kept the hot anions from pairing. So fast a quench leaves more disorder than a real glass has, and the composition may really crystallise or unmix.", "cell": "Number 6 of 6. One cell's values scatter about the glass's.", "atoms_in_the_cell": {"Al": 3, "N": 31, "O": 31, "Si": 29, "Y": 10}, "structure": {"method": "A learned potential's quench, last relaxed in r²SCAN+rVV10 by our DFT code.", "cubic_cell_side_angstrom": 11.024, "positions_angstrom": {"Al": [[7.05, 5.98, 5.19], [6.02, 1.76, 8.66], [6.6, 10.87, 2.22]], "N": [[10.1, 10.49, 0.27], [4.42, 10.45, 5.04], [1.43, 6.48, 5.71], [8.75, 5.27, 5.48], [1.87, 3.11, 9.49], [9.6, 8.49, 6.92], [0.15, 5.78, 1.23], [3.29, 0.96, 10.1], [4.57, 2.76, 8.15], [2.01, 9.23, 6.02], [2.57, 6.19, 1.78], [3.5, 2.08, 4.3], [0.98, 10.61, 8.34], [0.91, 8.35, 0.26], [6.29, 5.44, 3.58], [2.12, 5.94, 10.17], [11.02, 5.04, 8.41], [2.23, 7.87, 8.04], [5.97, 1.75, 5.53], [10.15, 2.07, 1.49], [7.05, 8.59, 8.42], [10.53, 10.93, 5.72], [0.62, 1.99, 3.93], [8.71, 6.39, 8.38], [7.62, 1.19, 7.91], [10.43, 1.62, 8.18], [8.52, 3.43, 3.46], [8.72, 2.35, 6.03], [7.31, 3.51, 1.41], [7.66, 10.41, 5.7], [8.13, 0.76, 2.03]], "O": [[4.09, 7.57, 5.94], [9.37, 7.69, 0.62], [9.21, 5.13, 10.67], [10.57, 10.71, 2.91], [6.74, 7.82, 5.21], [4.13, 9.31, 10.27], [4.51, 6.76, 9.3], [1.97, 3.71, 5.77], [1.77, 10.75, 3.97], [6.2, 4.89, 10.37], [6.51, 2.13, 10.31], [6.2, 10.12, 0.63], [5.4, 0.96, 2.9], [2.9, 8.62, 3.54], [3.54, 5.21, 4.48], [1.58, 1.28, 6.3], [6.66, 9.41, 3.14], [9.48, 8.91, 9.49], [9.09, 8.9, 4.35], [2.76, 5.24, 7.95], [6.05, 5.32, 6.53], [1.52, 1.0, 1.45], [5.61, 0.02, 8.93], [8.54, 5.82, 2.12], [1.66, 3.47, 1.8], [3.76, 10.31, 1.54], [4.85, 7.77, 1.3], [0.91, 4.89, 3.74], [8.61, 3.7, 8.57], [4.65, 3.47, 0.72], [3.6, 10.15, 7.94]], "Si": [[3.33, 2.4, 9.17], [9.55, 6.09, 0.91], [0.26, 0.33, 4.26], [1.34, 5.07, 2.21], [7.47, 9.11, 4.47], [7.41, 1.1, 6.13], [7.51, 4.7, 2.69], [9.48, 5.04, 9.06], [2.48, 7.61, 6.31], [6.22, 3.46, 0.13], [8.77, 3.69, 5.06], [2.92, 9.78, 4.71], [4.76, 9.29, 0.75], [10.31, 8.83, 10.93], [1.99, 5.14, 4.95], [2.06, 9.55, 7.69], [9.71, 0.34, 1.63], [8.97, 2.3, 7.78], [1.52, 4.67, 8.97], [4.09, 10.68, 9.41], [0.67, 2.22, 2.21], [1.98, 2.24, 5.03], [8.67, 8.07, 8.27], [4.82, 0.99, 4.51], [9.36, 9.69, 5.81], [1.4, 6.74, 0.51], [8.48, 2.44, 2.07], [0.31, 0.61, 7.15], [2.97, 6.63, 8.84]], "Y": [[4.3, 5.77, 0.3], [3.69, 1.69, 1.63], [4.46, 6.99, 3.59], [4.63, 3.71, 5.96], [6.47, 6.06, 8.52], [0.69, 1.07, 10.04], [1.7, 9.69, 1.95], [5.48, 9.25, 6.78], [10.36, 6.39, 6.57], [7.6, 10.37, 9.73]]}}, "density": {"method": "The volume that VASP's r²SCAN+rVV10 gave after the learned potential's quench.", "known_error": "It was 4% from the measured density (root mean square) in 45 oxide glasses and dense films.", "g_per_cm3": 3.36}, "thermal_conductivity": {"method": "Calculated by the harmonic theory of Allen and Feldman, in r²SCAN+rVV10 without spin, by our plane-wave PAW DFT code. That relaxed the cell's atoms again at its volume, to 0.003 eV/Å, and found its force constants by perturbation theory, at 500 eV and Γ. They were interpolated to 4×4×4 wavevectors, with the long-ranged forces of the Born charges. A mode's diffusivity sums its couplings to the others by the heat flux, and we gave that sum's delta function a Gaussian's standard deviation of 1.4 meV, which is four spacings of the lower half of the modes. The modes have Bose–Einstein statistics, and the structure is frozen at every temperature. Anharmonicity, the long free paths of sound waves, any electrons' heat and a film's interfaces are left out.", "known_error": "It usually reads low, and it failed its check on films. For about 55 bulk oxide glasses at room temperature, it gave a median 0.8 of the measured value, and 0.65 to 1.1 for eight in ten. About a quarter of those were measured as diffusivities, which we multiplied by our own heat capacities. For 19 oxide and nitride films the median was 0.8 too, but that range was 0.5 to 1.6, and it predicted the changes between one laboratory's films no better than assuming none. In–Zn and In–Ga–Zn oxides read 0.45 to 0.75, and no oxide of Hf or Zr could be checked. Other temperatures are nearly unchecked, and the cold values can be much lower still, as Si₃N₄'s was at 100 K.", "at_300_k_w_per_m_k": 0.906, "along_x_y_and_z_at_300_k_w_per_m_k": [0.847, 1.02, 0.848], "by_temperature_w_per_m_k": {"100 K": 0.409, "150 K": 0.597, "200 K": 0.733, "250 K": 0.832, "300 K": 0.906, "400 K": 1.01, "500 K": 1.07, "600 K": 1.1}}, "dielectric_response": {"method": "Perturbation theory in r²SCAN+rVV10 by our DFT code, on a shifted 2×2×2 mesh, with the ions' part from the harmonic modes at Γ. One soft mode can dominate that part in a cell.", "known_error": "These weren't themselves checked against measurements. In 356 oxide cells both constants were a median 2% above those of a method in VASP, whose static constant erred by about 25% against measured oxides. That one was 1.6 to 1.8 times too high for five of nine films with much La or Zr, and only 0.4 to 0.6 of the four highest measured constants, those of Nb₂O₅, SrTa₂O₆, LaLuO₃ and a bismuth borate.", "electronic_dielectric_constant": 3.5, "static_dielectric_constant": 10.2, "mean_born_charges_e": {"Al": 2.69, "N": -2.34, "O": -2.01, "Si": 3.1, "Y": 3.67}}, "run_times": ["r²SCAN+rVV10 relaxation, perturbation theory with a field and Allen–Feldman sums in our DFT code (104 atoms): 447 s on 16 vCPUs (AMD EPYC)."]}